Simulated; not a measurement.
{"formula": "K2CdI2Br2", "space_group": "Ama2", "property": "relaxed structure and formation energy", "method": {"name": "r²SCAN+rVV10", "program": "dft"}, "notes": ["A learned potential took the relaxation's first steps, and DFT finished it. No distortion of lower symmetry was looked for, except any that an order of spins or orbitals brings, so the crystal may be unstable against one.", "The values with spin–orbit coupling rest on a further run, with no atom moved. All the others leave it out.", "The hull is built from a list of measured and predicted phases of these elements, in the same method. Most of those were relaxed by a learned potential and then loosely by DFT, which in a few left the potential's cell as it was.", "A label such as K1 counts that element's sites, in the structure's order.", "The formation energy is relative to bcc K, hcp Cd, solid I₂ and solid Br₂.", "Our list of phases has no other structure of this formula, so none was compared.", "The gap of a halide in r²SCAN+rVV10 is typically 25 to 35% too narrow, by our tests.", "With spin–orbit coupling a gap in r²SCAN+rVV10 is usually too narrow, so it needn't be nearer the real one than the gap without."], "structure": {"cell": {"a": 11.311, "b": 11.184, "c": 8.238}, "sites": [["K", "4a", 0, 0, 0], ["K", "4b", 0.25, 0.1907, 0.4626], ["Cd", "4b", 0.25, 0.2804, 0.9608], ["I", "8c", 0.0483, 0.291, 0.1547], ["Br", "4b", 0.25, 0.0701, 0.8164], ["Br", "4b", 0.25, 0.4427, 0.7319]], "relaxed_in": "r²SCAN+rVV10", "before_relaxation": {"source": "a calculated one, made by putting other elements into a structure from the Materials Project or the Crystallography Open Database and relaxing it with the learned potential PET-OMat", "space_group": "Ama2", "cell": {"a": 11.669, "b": 11.808, "c": 8.505}, "sites": [["K", "4a", 0, 0, 0], ["K", "4b", 0.25, 0.1762, 0.4693], ["Cd", "4b", 0.25, 0.279, 0.9695], ["I", "8c", 0.0542, 0.2823, 0.1634], ["Br", "4b", 0.25, 0.0767, 0.8276], ["Br", "4b", 0.25, 0.4346, 0.7457]]}}, "values": {"formation_energy_eV_per_atom": -1.426, "energy_above_hull_meV_per_atom": 11, "cohesive_energy_eV_per_atom": 2.72, "band_gap_eV": 3.7, "gap_is_direct": false, "least_direct_gap_eV": 3.71, "density_g_per_cm3": 3.85, "volume_Å3_per_atom": 37.22, "magnetic_order": "none", "formation_energy_with_spin_orbit_eV_per_atom": -1.417, "band_gap_with_spin_orbit_eV": 3.45, "least_direct_gap_with_spin_orbit_eV": 3.45, "dimensions_of_bonding": 3, "is_polar": true, "nearest_neighbours_Å": {"Cd–Br": 2.62, "Cd–I": 2.79, "K–Br": 3.21}, "neighbours": {"K1": "4 Br (2 at 3.30 and 2 at 3.47 Å) and 4 I (2 at 3.54 and 2 at 3.72 Å)", "K2": "3 Br (1 at 3.21, 1 at 3.36 and 1 at 3.59 Å) and 4 I (2 at 3.59 and 2 at 3.73 Å)", "Cd": "2 Br at 2.62 and 2.64 Å and 2 I at 2.79 Å [CdBr₂I₂ tetrahedron]", "I": "1 Cd at 2.79 Å and 4 K at 3.54 to 3.73 Å", "Br1": "1 Cd at 2.64 Å and 3 K (1 at 3.21 and 2 at 3.30 Å)", "Br2": "1 Cd at 2.62 Å and 4 K (1 at 3.36, 2 at 3.47 and 1 at 3.59 Å)"}, "lowest_mixture_of_other_formulas": [{"formula": "K4CdBr6", "space_group": "R-3c", "share_of_atoms": 0.524, "formation_energy_eV_per_atom": -1.738, "structure_is_by_analogy": true}, {"formula": "KCdI3", "space_group": "Pnma", "share_of_atoms": 0.476, "formation_energy_eV_per_atom": -1.106, "structure_is_by_analogy": true}], "energy_above_that_mixture_meV_per_atom": 11}, "notes_on_the_results": {"notes": ["No moments survive from a start with parallel spins.", "The band gap is indirect, from a point near k = (0.17, 0, 0) to Γ. At their nearest, the two edges' k-points lie 0.09 Å⁻¹ apart. The least direct gap lies at Γ. Here k is in the reciprocal axes of the conventional cell."], "on_the_method": {"known_error": "On compounds with a large volume per atom in our tests, it missed measured formation enthalpies by 0.06 eV per atom and volumes by 1.7% on average. Its competing phases and elements may have used any of our builds. Put on one zero, their energies agreed within 0.13 meV per atom in nine of ten, but about one magnetic run in fifty ended in another state."}}, "run_times": {"relaxation_and_ground_state": ["The learned potential PET-MAD, first guess at the structure, which DFT may not use (14 atoms): 9 s on 4 vCPUs (AMD EPYC).", "r²SCAN+rVV10 single point, 2 runs (14 atoms): 25 s (16 k-points) and 56 s (18 k-points, spin-polarised) on 4 vCPUs (Intel Xeon).", "r²SCAN+rVV10 relaxation, 2 runs (14 atoms): 21 s (96 k-points, 2 steps) and 42 s (18 k-points, 7 steps) on 16 vCPUs (Intel Xeon).", "r²SCAN+rVV10 single point with band energies (14 atoms, 18 k-points, bands at 43 k-points): 21 s on 16 vCPUs (Intel Xeon).", "r²SCAN+rVV10 single point with band energies, 2 runs (14 atoms, 18 k-points): 44 s (bands at 10 k-points) and 59 s (bands at 15 k-points) on 4 vCPUs (Intel Xeon).", "r²SCAN+rVV10+SOC single point with band energies, 2 runs (14 atoms, 16 k-points): 23 s (bands at 12 k-points) and 38 s (with a search for the band edges over many further k-points) on 16 vCPUs (Intel Xeon).", "Together these used 52 vCPU-minutes."]}}